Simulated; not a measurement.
{"material": "P3₁21 Te(10-10) on Pnma GeSe(100)", "family": "junctions of semiconductors and insulators", "design": {"substrate": "GeSe", "film": "Te", "fit": 1}, "method": "One abrupt interface between two stoichiometric slabs in vacuum, at 0 K, with the film strained to the substrate. Indices are on the axes of each space group's standard setting. Each crystal was relaxed beforehand in r²SCAN+rVV10 in VASP. The learned potential PET-MAD ranked its faces and endings, and with D3 chose the arrangement, and but for magnetic metals and some other magnets set the film's thinning and inner displacements and each slab's far face, which DFT holds as they are. r²SCAN+rVV10 in our DFT code (PAW, 480 eV, dipole correction) relaxed up to 6 Å on each side of the interface, and the same atoms of each slab alone, for up to three pairs of endings. The values are those of the pair with the highest work of separation less the cost of its two cuts, which is the potential's less what the bare slabs gain in DFT. Band edges are those of the unstrained bulk crystals in HSE06, plus any spin–orbit shift from r²SCAN in VASP, lined up by the atoms' potentials in each slab's middle, and followed to the interface along any field there.", "check_against_measurements": {"summary": "The valence offsets were compared with published measurements on 103 pairs, whatever face was measured, and the conduction offsets on 40, many of them derived from measured gaps. They were 0.91 and 0.93 eV off (root mean square). Half of the valence offsets were within 0.38 eV, but 19 missed by over 1 eV, and the worst by 3.9 eV. Sorted afterwards, those with a face that is said to be made neutral by a partly filled plane, or with a warning of a field, did no better than predicting no change, and those with a gap of over 6 eV were about 1.2 eV off. The work and the dipole are unchecked. About a fifth of the library was added after this comparison: most of its magnets, ordered alloys and semimetals, every crystal of over 24 atoms, and those with Pr, Nd or a noble gas.", "properties": {"valence offset": {"bar": "missed, with a mean error in a change of 0.92 eV, against a bar of 0.35 and 1.76 for predicting no change", "least_change_taken_as_resolved": "0.95 eV"}, "conduction offset": {"bar": "missed, with a mean error in a change of 0.70 eV, against a bar of 0.35 and 1.42 for predicting no change", "least_change_taken_as_resolved": "0.95 eV"}}}, "warnings": ["Nothing tests how far the two crystals would react in time, or whether this interface could be grown. Other faces, endings or oxygen contents can give very different values."], "caution": "Some of these results are doubtful; see the notes after them.", "substrate": {"formula": "GeSe", "space_group": "Pnma", "lattice_lengths_A": [10.904, 3.785, 4.571], "face": "(100)", "cells_in_the_ending": 1, "outer_planes_before_relaxing": "GeSe, GeSe at 2.6 Å", "on_the_relaxed_bare_face": "each element's outermost atom lies at a depth of 0.0 Å for Ge and 0.2 Å for Se", "hse06_gap_eV": 1.33, "r2scan_rvv10_gap_without_spin_orbit_coupling_eV": 1.04, "spin_orbit_coupling_included": true, "bare_ionisation_energy_eV": 4.96, "bare_electron_affinity_eV": 3.63}, "film": {"formula": "Te", "space_group": "P3_121", "lattice_lengths_A": [4.467, 4.467, 5.95], "face": "(10-10)", "cells_in_the_ending": 1, "outer_planes_before_relaxing": "Te, Te at 1.0 Å, Te at 2.1 Å", "note": "The lattice lengths are the unstrained crystal's, and the bare levels the strained film's.", "hse06_gap_eV": 0.41, "r2scan_rvv10_gap_without_spin_orbit_coupling_eV": 0.34, "spin_orbit_coupling_included": true, "bare_ionisation_energy_eV": 4.65, "bare_electron_affinity_eV": 4.24}, "fit": "2 cells of Te(10-10) on 3 of GeSe(100), with [1-210] along [001], in 51.9 Å² and 96 atoms; the film is strained by +2.3% and −4.6% in the plane and +2.7% along its normal", "values": {"valence_offset_eV": 0.34, "conduction_offset_eV": -0.58, "work_of_separation_J_per_m2": 0.32, "shortest_distance_across_A": 3.42, "interface_dipole_eV": 0.02, "alignment": "straddling (type I), with the lower conduction edge in Te and the higher valence edge in Te"}, "standard_errors": {}, "definitions": {"valence_offset_eV": "The film's valence edge less the substrate's.", "conduction_offset_eV": "The film's conduction edge less the substrate's.", "work_of_separation_J_per_m2": "The energy to part the interface into two relaxed slabs, with the film still strained.", "shortest_distance_across_A": "The shortest distance between an atom of the substrate and one of the film.", "interface_dipole_eV": "How far joining raises the film's levels against the substrate's, from where a common vacuum level puts them."}, "search": ["the learned potential PET-MAD, with D3's dispersion, relaxed 32 placings, and has a work of separation of 0.31 J/m² for this one", "GeSe ends, before relaxing and in one cell of its face, in GeSe, GeSe at 2.6 Å", "Te ends, before relaxing and in one cell of its face, in Te, Te at 1.0 Å, Te at 2.1 Å", "Te is chiral, and the search may have laid it in either hand"], "other_endings": [], "bonding": "shortest distance across 3.42 Å (Te–Se, the film's atom first); contacts within 1.17 times their covalent radii and 0.7 Å of both atoms' shortest: none", "structure": {"cell_A": [[0.0, 4.571, 0.0], [-11.356, 0.0, 0.0], [0.0, 0.0, 64.0]], "symbols": "Ge Se Se Ge Ge Se Se Ge Ge Se Se Ge Ge Se Se Ge Ge Se Se Ge Ge Se Se Ge Ge Se Se Ge Ge Se Se Ge Ge Se Se Ge Ge Se Se Ge Ge Se Se Ge Ge Se Se Ge Ge Se Se Ge Ge Se Se Ge Ge Se Se Ge Te Te Te Te Te Te Te Te Te Te Te Te Te Te Te Te Te Te Te Te Te Te Te Te Te Te Te Te Te Te Te Te Te Te Te Te", "substrate_atoms": 60, "positions_from_the_learned_potential_A": [[-4.74, 2.82, 7.1], [-6.63, 4.54, 7.31], [-4.73, 2.26, 9.57], [-6.63, 0.55, 9.79], [-4.73, 4.04, 12.62], [-6.62, 2.34, 12.88], [-4.73, 0.05, 15.11], [-6.62, 1.75, 15.38], [-4.73, 2.82, 18.07], [-6.62, 4.52, 18.34], [-4.73, 2.23, 20.56], [-6.62, 0.53, 20.83], [-4.73, 4.04, 23.52], [-6.62, 2.34, 23.79], [-4.73, 0.05, 26.02], [-6.62, 1.75, 26.28], [-4.77, 2.83, 29.07], [-6.66, 4.54, 29.34], [-4.73, 2.26, 31.56], [-6.63, 0.56, 31.83], [-0.95, 2.82, 7.1], [-2.84, 4.54, 7.31], [-0.95, 2.26, 9.57], [-2.84, 0.55, 9.79], [-0.95, 4.04, 12.62], [-2.84, 2.34, 12.88], [-0.95, 0.05, 15.11], [-2.84, 1.75, 15.38], [-0.95, 2.82, 18.07], [-2.84, 4.52, 18.34], [-0.95, 2.23, 20.56], [-2.84, 0.53, 20.83], [-0.95, 4.04, 23.52], [-2.84, 2.34, 23.79], [-0.95, 0.05, 26.02], [-2.84, 1.75, 26.28], [-0.97, 2.85, 29.02], [-2.87, 4.54, 29.28], [-1.0, 2.23, 31.5], [-2.87, 0.51, 31.78], [-8.52, 2.82, 7.1], [-10.41, 4.54, 7.31], [-8.52, 2.26, 9.57], [-10.41, 0.55, 9.79], [-8.52, 4.04, 12.62], [-10.41, 2.34, 12.88], [-8.52, 0.05, 15.11], [-10.41, 1.75, 15.38], [-8.52, 2.82, 18.07], [-10.41, 4.52, 18.34], [-8.52, 2.23, 20.56], [-10.41, 0.53, 20.83], [-8.52, 4.04, 23.52], [-10.41, 2.34, 23.79], [-8.52, 0.05, 26.02], [-10.41, 1.75, 26.28], [-8.55, 2.83, 29.15], [-10.43, 4.55, 29.36], [-8.55, 2.25, 31.66], [-10.46, 0.54, 31.84], [-4.86, 0.68, 56.9], [-2.92, 3.53, 55.95], [-1.04, 0.75, 54.8], [-4.73, 3.04, 52.86], [-2.82, 1.23, 51.81], [-0.92, 3.05, 50.74], [-4.71, 0.76, 48.9], [-2.82, 3.51, 47.83], [-0.92, 0.77, 46.77], [-4.71, 3.05, 44.92], [-2.82, 1.23, 43.86], [-0.92, 3.05, 42.8], [-4.71, 0.76, 40.95], [-2.82, 3.51, 39.89], [-0.92, 0.74, 38.83], [-4.62, 3.03, 36.81], [-2.69, 1.3, 35.66], [-0.68, 3.0, 34.79], [-10.54, 0.68, 56.9], [-8.6, 3.53, 55.95], [-6.72, 0.75, 54.8], [-10.41, 3.04, 52.86], [-8.5, 1.23, 51.81], [-6.6, 3.05, 50.74], [-10.39, 0.76, 48.9], [-8.5, 3.51, 47.83], [-6.6, 0.77, 46.77], [-10.39, 3.05, 44.92], [-8.5, 1.23, 43.86], [-6.6, 3.05, 42.8], [-10.39, 0.76, 40.95], [-8.5, 3.51, 39.89], [-6.58, 0.74, 38.82], [-10.31, 3.02, 36.98], [-8.46, 1.17, 35.85], [-6.57, 2.91, 34.79]], "relaxed_positions_A": [[-4.74, 2.82, 7.1], [-6.63, 4.54, 7.31], [-4.73, 2.26, 9.57], [-6.63, 0.55, 9.79], [-4.73, 4.04, 12.62], [-6.62, 2.34, 12.88], [-4.73, 0.05, 15.11], [-6.62, 1.75, 15.38], [-4.73, 2.82, 18.07], [-6.62, 4.52, 18.34], [-4.73, 2.23, 20.56], [-6.62, 0.53, 20.83], [-4.73, 4.04, 23.52], [-6.62, 2.34, 23.79], [-4.73, 0.05, 26.02], [-6.62, 1.75, 26.28], [-4.76, 2.82, 29.05], [-6.65, 4.53, 29.33], [-4.73, 2.25, 31.54], [-6.62, 0.55, 31.81], [-0.95, 2.82, 7.1], [-2.84, 4.54, 7.31], [-0.95, 2.26, 9.57], [-2.84, 0.55, 9.79], [-0.95, 4.04, 12.62], [-2.84, 2.34, 12.88], [-0.95, 0.05, 15.11], [-2.84, 1.75, 15.38], [-0.95, 2.82, 18.07], [-2.84, 4.52, 18.34], [-0.95, 2.23, 20.56], [-2.84, 0.53, 20.83], [-0.95, 4.04, 23.52], [-2.84, 2.34, 23.79], [-0.95, 0.05, 26.02], [-2.84, 1.75, 26.28], [-0.96, 2.84, 28.99], [-2.87, 4.53, 29.27], [-0.99, 2.23, 31.46], [-2.86, 0.51, 31.76], [-8.52, 2.82, 7.1], [-10.41, 4.54, 7.31], [-8.52, 2.26, 9.57], [-10.41, 0.55, 9.79], [-8.52, 4.04, 12.62], [-10.41, 2.34, 12.88], [-8.52, 0.05, 15.11], [-10.41, 1.75, 15.38], [-8.52, 2.82, 18.07], [-10.41, 4.52, 18.34], [-8.52, 2.23, 20.56], [-10.41, 0.53, 20.83], [-8.52, 4.04, 23.52], [-10.41, 2.34, 23.79], [-8.52, 0.05, 26.02], [-10.41, 1.75, 26.28], [-8.54, 2.82, 29.14], [-10.42, 4.54, 29.35], [-8.55, 2.25, 31.64], [-10.46, 0.54, 31.83], [-4.84, 0.69, 56.85], [-2.9, 3.53, 55.89], [-1.01, 0.75, 54.74], [-4.7, 3.04, 52.8], [-2.8, 1.23, 51.75], [-0.9, 3.06, 50.69], [-4.68, 0.77, 48.84], [-2.8, 3.52, 47.78], [-0.9, 0.77, 46.72], [-4.68, 3.05, 44.87], [-2.8, 1.23, 43.81], [-0.9, 3.06, 42.74], [-4.68, 0.77, 40.89], [-2.8, 3.52, 39.83], [-0.9, 0.75, 38.79], [-4.62, 3.03, 36.77], [-2.71, 1.27, 35.67], [-0.71, 3.0, 34.79], [-10.52, 0.69, 56.85], [-8.58, 3.53, 55.89], [-6.69, 0.75, 54.74], [-10.38, 3.04, 52.8], [-8.47, 1.23, 51.75], [-6.57, 3.06, 50.69], [-10.36, 0.77, 48.84], [-8.47, 3.52, 47.78], [-6.57, 0.77, 46.72], [-10.36, 3.05, 44.87], [-8.47, 1.23, 43.81], [-6.57, 3.06, 42.74], [-10.36, 0.77, 40.89], [-8.47, 3.52, 39.83], [-6.56, 0.75, 38.78], [-10.31, 3.02, 36.96], [-8.47, 1.17, 35.85], [-6.58, 2.93, 34.78]], "largest_force_eV_per_A": 0.026}, "notes_on_the_results": {"warnings": ["The calculated cell of GeSe differs in shape from its measured one by over 5%, so the fit and the strains may not be the real crystal's."]}, "run_times": ["structure search with the learned potential PET-MAD and D3 (96 atoms): 150 s on 16 vCPUs (AMD EPYC).", "r²SCAN+rVV10 potentials and edges of a bulk crystal in our DFT code, 2 runs (3 to 8 atoms): 4 to 7 s each on 16 vCPUs (AMD EPYC).", "HSE06 band edges of a bulk crystal in our DFT code, 2 runs (3 to 8 atoms): 7 to 10 s each on 16 vCPUs (AMD EPYC).", "r²SCAN+rVV10 relaxation of a slab in our DFT code, 3 runs (36 to 96 atoms): 33 to 164 s each on 16 vCPUs (AMD EPYC).", "r²SCAN+rVV10 single point of a slab in our DFT code, 3 runs (36 to 96 atoms): 32 to 104 s each on 16 vCPUs (AMD EPYC, Intel Xeon)."]}